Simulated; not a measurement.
{"formula": "NaBr", "space_group": "Fm-3m", "property": "relaxed structure and ground state", "method": {"name": "r²SCAN", "program": "dft", "in_general": "The crystal is relaxed with density functional theory in a plane-wave PAW code, using r²SCAN, a meta-GGA functional, with spin. DFT starts from a learned potential's guess (PET-MAD or PET-OMat) where that lies near the starting structure, and from the starting structure too where the guess goes far. A few collinear magnetic orders are tried wherever a moment survives, and the relaxation keeps the starting symmetry unless such an order lowers it. All this is at 0 K, for perfectly ordered crystals, without zero-point energy, spin–orbit coupling, a Hubbard U or long-range dispersion forces."}, "values": {"volume_Å3_per_atom": 26.33, "density_g_per_cm3": 3.24, "formation_energy_eV_per_atom": -1.807, "cohesive_energy_eV_per_atom": 3.01, "band_gap_eV": 4.98, "least_direct_gap_eV": 4.98, "magnetic_order": "none"}, "structure": {"cell": {"a": 5.95}, "sites": [["Na", "4a", 0, 0, 0], ["Br", "4b", 0.5, 0.5, 0.5]], "relaxed_in": "r²SCAN", "starting_structure": "a measured one from the Crystallography Open Database", "before_relaxation": {"space_group": "Fm-3m", "cell": {"a": 5.974}, "sites": [["Na", "4a", 0, 0, 0], ["Br", "4b", 0.5, 0.5, 0.5]]}}, "measured": ["Measured at 305 K: a = 5.974 Å (Deshpande, Acta Crystallographica, 1961; COD 9007464). The relaxed volume is 1.2% smaller."], "notes_on_the_results": {"notes": ["Relaxed NaBr: space group Fm-3m, 2 atoms in the primitive cell, 26.33 Å³ per atom, 3.24 g/cm³", "Neighbours: Na has 6 Br at 2.98 Å [NaBr₆ octahedron]. Br has 6 Na at 2.98 Å.", "Formation energy: −1.807 eV per atom, from bcc Na (space group Im-3m) and solid Br₂ (space group Cmce).", "Magnetism: no moments survive from a start with parallel spins.", "Band gap (r²SCAN): 4.98 eV, direct, at Γ."]}, "run_times": {"this_calculation": ["r²SCAN single point, 2 runs (2 atoms): 1 s (9×9×9 k-mesh) and 3 s (6×6×6 k-mesh, spin-polarised) on 4 vCPUs.", "r²SCAN relaxation (2 atoms, 6×6×6 k-mesh, 2 steps): 2 s on 4 vCPUs (Intel Xeon 6975P-C).", "r²SCAN single point with band energies, 2 runs (2 atoms, 6×6×6 k-mesh): 1 s (bands at 45 k-points) and 1 s (bands at 2 k-points) on 4 vCPUs (Intel Xeon).", "Together these used 32 vCPU-seconds."]}}